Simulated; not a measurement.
{"formula": "HoMoO4Br", "space_group": "P-1", "property": "elastic stiffness", "method": {"name": "r²SCAN, from the stresses under strains of about 1% with the atoms relaxed, at 0 K", "program": "our DFT code", "known_error": "In our tests of r²SCAN on semiconductors and insulators without moments, the bulk modulus was typically 6% from the measured one (167 crystals), and the shear modulus 4%, mostly too high (57)."}, "notes": ["The constants are the independent ones, in Voigt's notation, with x along a and y in the plane of a and b.", "The first three moduli are a polycrystal's, as Hill's means of Reuss's and Voigt's bounds, and they give the sound speeds and the Debye temperature. The hydrostatic bulk modulus is a single crystal's, in the limit of zero pressure. The minimum conductivity is Cahill's estimate of what vibrations alone would carry in the same solid fully disordered, at high temperature, and isn't the crystal's.", "An elastically stable crystal can still have unstable vibrations.", "With 4f held in the core, any softening from those electrons' order or their response to a strain is left out. In our tests on 19 such crystals of trivalent lanthanides, eight of them elements, the bulk modulus was typically 4% from the measured one.", "The remaining notes are on the crystal's structure and ground state.", "Ho is calculated as trivalent, with its 4f electrons held in the core, so their moment and levels are left out. Its PAW file is pslibrary's, regenerated with an added f projector that was set by agreement with VASP.", "The gap in r²SCAN is usually too narrow, but the 4f levels that are left out, above all Pr's and Tb's, can really lie inside a wide gap, and make the real one narrower still."], "caution": "Some of these results are doubtful; see the notes after them.", "structure": {"cell": {"a": 6.91, "b": 7.196, "c": 10.786, "alpha": 102.96, "beta": 107.88, "gamma": 94.94}, "sites": [["Ho", "2i", 0.1207, 0.337, 0.2339], ["Ho", "2i", 0.1641, 0.1033, 0.7317], ["Mo", "2i", 0.2258, 0.8166, 0.1335], ["Mo", "2i", 0.2714, 0.5864, 0.6264], ["O", "2i", 0.0913, 0.0103, 0.183], ["O", "2i", 0.1439, 0.6321, 0.1988], ["O", "2i", 0.1562, 0.7801, 0.7024], ["O", "2i", 0.1566, 0.7356, 0.9581], ["O", "2i", 0.1669, 0.5045, 0.449], ["O", "2i", 0.2276, 0.3966, 0.6972], ["O", "2i", 0.4632, 0.3458, 0.3318], ["O", "2i", 0.5068, 0.112, 0.7956], ["Br", "2i", 0.2371, -0.0046, 0.4784], ["Br", "2i", 0.3141, 0.2817, 0.0178]], "relaxed_in": "r²SCAN", "starting_structure": "a calculated one from the Materials Project"}, "values": {"bulk_modulus_GPa": 51.9, "shear_modulus_GPa": 25.7, "young_modulus_GPa": 66.1, "poisson_ratio": 0.29, "elastically_stable": true, "elastic_constants_GPa": {"C11": 90.3, "C12": 14.4, "C13": 35.5, "C22": 130, "C23": 21.3, "C33": 118, "C44": 14.1, "C55": 29.0, "C66": 16.7, "C14": -4.7, "C15": 7.3, "C16": 8.0, "C24": 1.4, "C25": -1.7, "C26": 4.3, "C34": 3.7, "C35": 3.8, "C36": 1.2, "C45": 1.6, "C46": 2.6, "C56": 3.8}, "density_g_per_cm3": 5.48, "hydrostatic_bulk_modulus_GPa": 50.4, "bulk_modulus_bounds_GPa": [50.4, 53.4], "shear_modulus_bounds_GPa": [21.6, 29.8], "universal_anisotropy_index": 2.0, "bulk_over_shear_modulus": 2.02, "young_moduli_along_x_y_z_GPa": [71.3, 124, 99.3], "linear_compressibilities_along_x_y_z_per_TPa": [9.1, 6.06, 4.69], "longitudinal_sound_speed_km_per_s": 3.96, "transverse_sound_speed_km_per_s": 2.16, "mean_sound_speed_km_per_s": 2.41, "debye_temperature_K": 277, "minimum_lattice_thermal_conductivity_W_per_m_K": 0.68}, "ground_state": {"method": "r²SCAN", "program": "our DFT code", "energy_above_hull_meV_per_atom": 0, "magnetic_order_without_4f_moments": "none"}, "notes_on_the_results": {"notes": ["The crystal is so anisotropic that its polycrystal's shear modulus, and what follows from that, is only a rough guide.", "The remaining notes are on the crystal's structure and ground state.", "Learned potentials relaxed some other structures of this formula and put them higher, and DFT didn't calculate them, so one may still be lower."]}, "run_times": {"this_property": ["Our DFT code, r²SCAN relaxation in a fixed cell for the elastic constants, 13 runs (28 atoms, 48 k-points): from 32 s (4 steps) to 66 s (7 steps) on 16 vCPUs (AMD EPYC), summing to 11 min."]}}